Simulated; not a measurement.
{"formula": "Fr2NaYbI6", "space_group": "Fm-3m", "property": "orbital make-up of the electronic states", "method": {"name": "r²SCAN+rVV10, with Löwdin's projections of the states", "program": "our DFT code", "known_error": "In our tests on 61 crystals, our DFT code and VASP agreed within 0.05 eV on a centre and 1 point on a share nine times in ten, but another choice of orbitals often changes a share by 10 to 60% of itself, and typically moves a centre by 0.1 eV, or by 0.3 for an early metal's d and 0.7 for a metal's p."}, "notes": ["Our DFT code projects the states on free atoms' orbitals, made orthogonal by Löwdin's method, and our own script averages over energy, so counts and shares are approximate.", "A shell's centre is the mean energy of the middle 80% of its filled states, over all its element's atoms, and its marks are the means around their 10% and 90% points. Its count includes its share of the bonds, so a formally empty shell has one too.", "Energies are from the Fermi level, and states are counted down to −12 eV, or −17 for Yb 5d and I 5p. A shell may have gaps between its marks, so its centre is a mean and needn't be a level. Weight in a distant band can pull a mark far out, and the centre too.", "Densities of states are of both spins, and are converged to about 5%, except beside narrow peaks and in dips. Those at the Fermi level are averaged over about 0.1 eV, so beside a steep edge they take in its tail.", "The empty d shell of Fr isn't projected on, though those of Ca, Sr and Ba are. So the other atoms' figures take in part of that weight, and can read up to about a fifth higher than they would beside one of those three.", "The rest of the states lies in shells that aren't named, such as most elements' outer s, or in no orbital, as between the atoms. Most metals' empty p shells aren't projected on, so their neighbours' counts and shares take in part of that weight.", "The d shell of Yb is wide enough to take in part of the neighbours' states, so its weight in the filled states and at the Fermi level can be too high.", "These states are calculated without spin–orbit coupling, which would split I 5p and Yb 4f.", "The remaining notes are on the crystal's structure and ground state.", "Nearly all the compounds of Fr from which the hull is built are copies of like elements' compounds, so a missing competing phase is likelier than usual.", "r²SCAN binds trivalent Yb too weakly, by about 0.6 eV for each Yb atom beyond its usual error, and divalent YbCl₂ by 0.4, in our tests against measurement. It also puts Yb's filled 4f levels too high, which narrows the gap of a compound of divalent Yb or closes it.", "r²SCAN+rVV10 can give a metal moments that are too large, or that the real one lacks, and can choose the wrong order."], "caution": "The crystal's structure or ground state is in some doubt; see the notes after the results.", "structure": {"cell": {"a": 12.088}, "sites": [["Fr", "8c", 0.25, 0.25, 0.25], ["Na", "4a", 0, 0, 0], ["Yb", "4b", 0.5, 0.5, 0.5], ["I", "24e", 0.2535, 0, 0]], "relaxed_in": "r²SCAN+rVV10", "starting_structure": "a guess, made by putting other elements into another crystal's structure, with its cell estimated from like compounds, by learned potentials and a fit to DFT's volumes"}, "values": {"filled_shells": {"Yb 5d": {"electrons_per_atom": 2.1, "centre_eV": null, "lower_mark_eV": null, "upper_mark_eV": -1.2}, "Yb 4f": {"electrons_per_atom": 13.3, "centre_eV": -1.59, "lower_mark_eV": -2.2, "upper_mark_eV": -0.9}, "I 5p": {"electrons_per_atom": 5.5, "centre_eV": -1.21, "lower_mark_eV": -2.3, "upper_mark_eV": -0.3}}, "states_at_the_fermi_level_per_eV_per_atom": 0.69, "mean_states_per_eV_per_atom_in_ranges_from_the_fermi_level": {"−1.5 to 0 eV": 1.61, "−0.3 to 0 eV": 1.04, "0 to 0.3 eV": 0.33, "0 to 1.5 eV": 0.067}, "shares_at_the_fermi_level_percent": {"I 5p": 57, "Yb 4f": 42, "the rest": 1}, "states_at_the_fermi_level_per_eV_per_atom_of_its_element": {"Yb 5d": 0.008, "Yb 4f": 2.91, "I 5p": 0.66}}, "ground_state": {"method": "r²SCAN+rVV10", "program": "our DFT code", "energy_above_hull_meV_per_atom": 5, "magnetic_order": "antiferromagnetic", "kind_of_order_is_decided_in_this_method": false}, "notes_on_the_results": {"notes": ["Part of Yb 5d lies far down, among the s bands, which pull its lower mark down to −11.4 eV, and can pull its centre too, which comes out at −3.65 eV, so neither is given as a value.", "Within 1.5 eV of the Fermi level the density of states, per eV and atom and averaged over about 0.1 eV, is highest (2.40) at −0.95 eV. It stays above half of that from −1.18 to −0.18 eV. Within 1.5 eV of the Fermi level it is lowest (0.000) at the upper end of that range.", "The remaining notes are on the crystal's structure and ground state.", "The magnetic order is undecided, since the lowest states are too close to rank with confidence. The spins lie 8.5 Å or more apart and hardly couple, so they would be paramagnetic at all but the lowest temperatures.", "A distortion to a lower symmetry strains the crystal by up to 1.2%, which is averaged out in the structure that is given.", "With an open 4f shell on Yb, the crystal may really have a gap: in our tests r²SCAN left none in NaYbS₂, to which HSE06 gave 2.2 eV."]}, "run_times": {"this_property": ["Our DFT code, r²SCAN+rVV10 single point with density of states (20 atoms, 5×5×5 k-mesh, 10×10×10 k-mesh for the density of states, spin-polarised): 20 min on 16 vCPUs (Intel Xeon)."]}}